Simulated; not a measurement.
{"material": "amorphous Si₆₂B₂₈Ca₁₀ oxynitride with 58% N", "family": "silicate glasses and oxynitrides", "design": {"base": "Si", "second": "Ca", "second_percent": 10, "third": "B", "third_percent": 28, "fourth": null, "fourth_percent": 0, "nitrogen": 58}, "nominal_atomic_percent": {"B": 11.84, "Ca": 4.23, "N": 33.47, "O": 24.24, "Si": 26.22}, "method": "One cell of this glass, which learned potentials quenched from the melt and DFT then relaxed. One cell's values scatter about the glass's. Springs kept the hot anions from pairing. So fast a quench leaves more disorder than a real glass has, and the composition may really crystallise or unmix. VASP then calculated the cells in r²SCAN+rVV10 at one k-point, without spin. A cell counts as relaxed if no force is over 0.15 eV/Å. A learned potential proposes how the ions follow a strain or a field, and directions in which it slides are pinned. That can leave one cell's modulus a fifth too high. The moduli are Voigt's averages, an upper bound. Neighbours are counted within 1.32 times the cation's usual distance to its three nearest anions, and their means are over the cations. The mean bond length averages each kind of bond's median. The formation energy is from the elements' crystals and molecules, whose runs had their own cutoff and k-meshes, with no correction. The electrons' responses are plain r²SCAN's. The spectrum is of independent electrons on a finer mesh, with the empty bands raised by HSE06's shift. Tauc's line is fitted where α is 30,000 to 200,000 per cm, and no gap is given where it ends well below the cells' lowest transitions. The index is at 633 nm, from ε∞ in a finite field, with that spectrum's dispersion.", "check_against_measurements": {"summary": "Against measurements on dense films and bulk glasses of oxides and oxynitrides, this method's mean error, and its root-mean-square error in a change, were: density 1% low and 5% (45 cases); Young's modulus 18% low and 21% (29 cases); index 1% high and 3% (34 cases); dielectric constant κ 3% low and 37% (76 cases); Tauc gap 13% low and 23% (31 cases, and 1 with no value). Over amorphous materials of all sorts, they were 1% high and 2% for 50 bond lengths, and 1% high and 13% for 53 coordination numbers. No formation energy or thermal conductivity was compared.", "properties": {"density": {"bar": "met", "least_change_taken_as_resolved": "12%"}, "Young's modulus": {"bar": "missed, with an error in a change of 21% (23% among films), against a bar of 11% and 64% for predicting no change", "least_change_taken_as_resolved": "26%"}, "refractive index": {"bar": "missed, with an error in a change of 4.1% among films, against a bar of 3.5% and 19% for predicting no change", "least_change_taken_as_resolved": "7%"}, "dielectric constant κ": {"bar": "missed, with an error in a change of 37% (45% among films), against a bar of 15% and 90% for predicting no change", "least_change_taken_as_resolved": "57%"}, "Tauc gap": {"bar": "missed, with an error in a change of 23%, against a bar of 9% and 39% for predicting no change", "least_change_taken_as_resolved": "26%"}, "mean bond length": {"bar": "missed, with an error in a change of 2.7% among films, against a bar of 2% and 22% for predicting no change", "least_change_taken_as_resolved": "4%"}, "mean coordination number": {"bar": "missed, with an error in a change of 13% (15% among films), against a bar of 10% and 69% for predicting no change", "least_change_taken_as_resolved": "17%"}}}, "caution": "Some of these results are doubtful; see the notes after them.", "atoms_in_the_cell": {"B": 12, "Ca": 4, "N": 34, "O": 25, "Si": 27}, "density_g_per_cm3": 2.475, "youngs_modulus_gpa": 109.252, "mean_coordination": 3.744, "mean_bond_length_angstrom": 1.734, "formation_energy_ev_per_atom": -1.764, "static_dielectric_constant": 6.594, "refractive_index": 1.759, "tauc_gap_ev": 4.946, "bulk_modulus_gpa": 81.963, "shear_modulus_gpa": 42.748, "electronic_dielectric_constant": 3.022, "hse06_gap_between_levels_at_gamma_ev": 3.838, "failures": [], "structure_from_the_learned_potential": {"cubic_cell_side_angstrom": 10.903, "positions_angstrom": {"B": [[1.329, 1.362, 4.799], [2.355, 5.071, 10.196], [5.34, 6.126, 6.982], [0.428, 4.707, 1.135], [3.484, 5.979, 3.005], [4.192, 1.019, 7.266], [8.034, 8.96, 1.577], [3.829, 8.124, 7.337], [9.733, 8.769, 3.723], [7.653, 3.89, 4.479], [10.477, 0.92, 0.667], [1.374, 7.495, 3.793]], "Ca": [[0.044, 3.792, 4.681], [1.893, 2.361, 7.953], [10.102, 7.532, 9.423], [3.61, 9.849, 1.396]], "N": [[9.396, 1.474, 10.808], [6.877, 9.669, 6.691], [8.173, 5.845, 10.02], [0.299, 8.465, 3.367], [9.04, 0.273, 5.876], [2.355, 10.075, 10.252], [6.272, 6.57, 8.001], [6.886, 9.814, 1.405], [5.752, 7.074, 10.665], [1.457, 5.412, 0.396], [9.151, 9.122, 2.446], [6.467, 3.864, 8.867], [9.191, 2.306, 7.756], [2.169, 6.748, 2.793], [0.822, 6.934, 7.827], [1.009, 1.678, 3.568], [4.546, 5.863, 2.023], [10.775, 10.367, 0.685], [4.383, 8.528, 8.582], [0.169, 4.164, 7.01], [6.586, 4.615, 3.965], [6.653, 0.072, 4.225], [4.224, 2.397, 7.556], [8.626, 3.177, 5.035], [4.884, 2.562, 4.358], [8.983, 8.895, 4.918], [3.156, 7.713, 0.507], [3.778, 5.32, 4.281], [5.362, 4.713, 6.465], [0.936, 1.549, 0.701], [4.936, 0.696, 2.251], [4.263, 6.987, 6.542], [6.994, 9.103, 9.441], [1.73, 7.185, 5.163]], "O": [[8.565, 5.078, 7.555], [4.593, 0.43, 6.088], [3.076, 2.653, 2.092], [7.658, 1.402, 2.07], [8.533, 0.064, 8.749], [7.895, 3.45, 0.402], [9.997, 4.991, 0.989], [8.239, 7.902, 0.695], [7.176, 5.688, 1.621], [0.442, 9.362, 6.286], [3.686, 5.33, 10.278], [6.783, 1.856, 6.277], [3.528, 0.236, 8.19], [2.479, 5.013, 6.575], [1.846, 4.561, 9.02], [5.53, 3.396, 1.846], [6.809, 0.953, 10.541], [0.379, 7.797, 0.761], [0.301, 0.769, 9.118], [0.713, 3.832, 2.172], [1.472, 1.307, 6.039], [9.972, 3.998, 9.524], [2.703, 8.808, 6.995], [4.854, 10.249, 10.457], [9.275, 8.91, 7.703]], "Si": [[8.985, 4.487, 10.716], [4.583, 2.275, 2.616], [7.274, 6.655, 0.326], [3.701, 9.959, 9.282], [8.461, 1.849, 6.243], [9.577, 1.213, 9.067], [9.686, 3.939, 7.885], [4.284, 6.51, 0.405], [7.852, 1.838, 0.523], [1.114, 0.137, 10.494], [7.281, 5.275, 8.58], [3.072, 6.159, 5.595], [5.062, 4.241, 4.851], [9.784, 9.635, 6.268], [7.793, 9.689, 8.042], [5.685, 1.21, 5.185], [6.532, 0.257, 2.518], [1.494, 2.345, 2.112], [6.467, 10.255, 10.644], [5.432, 3.472, 7.69], [5.972, 4.878, 2.318], [1.32, 8.043, 6.636], [5.836, 7.837, 9.1], [10.705, 9.005, 1.736], [7.67, 10.099, 5.305], [1.805, 6.978, 1.09], [1.242, 5.309, 7.622]]}}, "structure_relaxed_by_dft": {"cubic_cell_side_angstrom": 10.889, "positions_angstrom": {"B": [[1.334, 1.348, 4.809], [2.358, 5.054, 10.192], [5.357, 6.141, 6.944], [0.425, 4.693, 1.133], [3.47, 5.965, 2.996], [4.196, 1.014, 7.261], [8.029, 8.959, 1.575], [3.844, 8.129, 7.297], [9.723, 8.774, 3.736], [7.638, 3.895, 4.476], [10.434, 0.891, 0.691], [1.372, 7.484, 3.798]], "Ca": [[0.038, 3.778, 4.652], [1.903, 2.35, 7.944], [10.107, 7.542, 9.43], [3.563, 9.847, 1.402]], "N": [[9.376, 1.465, 10.794], [6.87, 9.651, 6.691], [8.16, 5.845, 9.996], [0.305, 8.451, 3.367], [9.027, 0.279, 5.863], [2.332, 10.036, 10.238], [6.275, 6.572, 7.983], [6.88, 9.802, 1.408], [5.751, 7.079, 10.653], [1.473, 5.383, 0.411], [9.137, 9.112, 2.456], [6.487, 3.849, 8.838], [9.188, 2.314, 7.744], [2.167, 6.743, 2.796], [0.832, 6.927, 7.832], [0.969, 1.69, 3.59], [4.544, 5.859, 2.024], [10.711, 10.319, 0.666], [4.375, 8.518, 8.559], [0.195, 4.154, 6.984], [6.57, 4.621, 3.963], [6.639, 0.063, 4.219], [4.237, 2.399, 7.509], [8.615, 3.187, 5.037], [4.879, 2.545, 4.347], [8.962, 8.875, 4.926], [3.148, 7.704, 0.499], [3.756, 5.297, 4.269], [5.363, 4.721, 6.451], [0.923, 1.515, 0.724], [4.931, 0.696, 2.227], [4.293, 7.012, 6.486], [6.982, 9.098, 9.435], [1.726, 7.168, 5.167]], "O": [[8.57, 5.082, 7.528], [4.582, 0.408, 6.084], [3.057, 2.649, 2.11], [7.657, 1.408, 2.07], [8.511, 0.084, 8.731], [7.88, 3.456, 0.385], [9.978, 4.989, 0.989], [8.249, 7.904, 0.68], [7.17, 5.694, 1.619], [0.441, 9.351, 6.271], [3.692, 5.338, 10.248], [6.776, 1.85, 6.266], [3.541, 0.261, 8.219], [2.518, 5.026, 6.609], [1.838, 4.526, 9.022], [5.523, 3.392, 1.839], [6.77, 0.955, 10.535], [0.372, 7.756, 0.772], [0.303, 0.76, 9.092], [0.693, 3.816, 2.178], [1.512, 1.28, 6.047], [9.974, 4.016, 9.502], [2.702, 8.806, 6.979], [4.828, 10.207, 10.46], [9.273, 8.904, 7.715]], "Si": [[8.979, 4.494, 10.692], [4.57, 2.269, 2.604], [7.277, 6.658, 0.321], [3.679, 9.931, 9.272], [8.453, 1.856, 6.233], [9.564, 1.226, 9.059], [9.693, 3.942, 7.858], [4.285, 6.506, 0.401], [7.836, 1.843, 0.512], [1.096, 0.121, 10.484], [7.282, 5.273, 8.549], [3.08, 6.153, 5.59], [5.044, 4.228, 4.843], [9.77, 9.626, 6.265], [7.783, 9.684, 8.045], [5.671, 1.201, 5.181], [6.525, 0.263, 2.512], [1.474, 2.332, 2.119], [6.444, 10.24, 10.64], [5.436, 3.477, 7.669], [5.966, 4.876, 2.316], [1.317, 8.032, 6.633], [5.828, 7.831, 9.086], [10.68, 8.971, 1.732], [7.657, 10.079, 5.301], [1.809, 6.957, 1.097], [1.256, 5.299, 7.628]]}}, "notes_on_the_results": {"known_limit": "Over the 6 cells of amorphous Si₆₂B₂₈Ca₁₀ oxynitride with 58% N, 7 of the 72 B atoms have only two neighbours. The learned potential's fast quench often leaves such atoms, so boron's coordination here, and the properties that depend on it, needn't be a real glass's."}, "run_times": ["melt and quench on the learned potential PET-MAD-S 1.6 (with VASP's single points, to correct its pressure), 6 runs (101 to 102 atoms): 5,430 to 7,008 s each on 4 vCPUs (AMD EPYC).", "r²SCAN+rVV10 relaxation in VASP, 6 runs (101 to 102 atoms): 350 to 655 s each on 16 vCPUs (AMD EPYC, Intel Xeon).", "r²SCAN response to a field in VASP, 4 runs (101 to 102 atoms): 1,300 to 1,576 s each on 16 vCPUs (AMD EPYC, Intel Xeon).", "r²SCAN+rVV10 force constants in VASP, 4 runs (101 to 102 atoms): 438 to 609 s each on 16 vCPUs (AMD EPYC, Intel Xeon).", "r²SCAN+rVV10 elastic constants in VASP, 6 runs (101 to 102 atoms): 497 to 1,088 s each on 16 vCPUs (AMD EPYC, Intel Xeon).", "HSE06 levels in VASP, 4 runs (101 to 102 atoms): 98 to 157 s each on 16 vCPUs (AMD EPYC).", "r²SCAN optical spectrum in VASP, 4 runs (101 to 102 atoms): 353 to 1,262 s each on 16 vCPUs (AMD EPYC, Intel Xeon)."]}